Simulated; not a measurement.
{"series": "OH on the dangling bonds in a stack of HfO₂/SiO₂ on Si(001)", "what_changes": "the site", "about": "These values are gathered from the members' own records, and the series may have further members that aren't given here. A pair of members is compared in the methods that have both. The methods disagree on it if two put it in opposite orders, each by more than any stated margin, and it's otherwise too close to tell if one is within that margin. Signs are counted likewise. A percentage is null where the mean size is within the margin. Agreement between methods doesn't show that they're right.", "quantities": [{"quantity": "the binding energy against the free atoms or radicals, in eV, with the Fermi level at mid-gap in Si", "methods_and_checks": ["Plane-wave PAW DFT, with waves that fade out about a cutoff of 510 eV and end at 561, the one k-point (¼, ¼, ¼) and 0.01 eV of Gaussian smearing. The meta-GGA r²SCAN and the screened hybrid HSE06 each relaxed all the atoms, at a fixed lattice. The learned potential PET-MAD proposed the forms. Each defect is in its lowest held charge, and a group such as OH is whole unless a note says otherwise. A layer's band edges are calculated apart, in the same functional on a k-mesh, and lined up by the potential at its inner atoms. They are the bulk material's, and lack a thin layer's confinement, though a monolayer's are those of the lone sheet. A crystal's have r²SCAN's shift from spin–orbit coupling, which nothing else has, and a glass's lie in the tails of its bands. Against 10 measured activation energies of H₂'s reaction with dangling bonds and of the H's loss, with zero-point terms, HSE06 was 0.35 eV off on average (16% of their size). That missed our marks, but beat predicting no change between like cases. The others' mean misses were: HISS 0.36 eV (17%), r²SCAN 0.39 eV (18%). At the Si and Ge of a channel, its barriers counted from H₂ in the gas were on average 0.33 eV too low (21%), and its energies to free an H atom 0.48 eV too high (18%). Some of the measured barriers count from H₂ dissolved in the oxide, which could move that first error by 0.1 eV (6%) either way. Those are all in Si, SiGe, SiC or SiO₂, and no other material's, passivant's or step's energy was checked. r²SCAN's anharmonic X–H stretches were on average 2.6% from 12 measured ones, some of them on free surfaces. That failed our check, as it did no better between like cases than predicting no change. Against 10 measured levels of dangling bonds at Si and SiC under SiO₂, HSE06 was 0.58 eV off on average (28% of the gap). That failed our check, as it did no better between like cases than predicting no change. On Si its +1/0 levels were on average 0.31 eV too low (28%), and its 0/−1 levels 0.13 eV too high (12%). On SiC those of a C adatom over a second-layer C, which may not be the measured centre, were 2.01 eV too high (62%). Against 46 measured levels of main-group defects in bulk crystals, placed in the middle of such stacks' channels, HSE06 gave a value for 43, and was 0.13 eV off on average (7% of the gap). That missed our marks, but beat predicting no change between like cases. Against 24 measured levels of transition metals placed likewise, HSE06 was 0.18 eV off on average (13% of the gap). That passed our check. Against 9 measured levels in insulators, which are less surely assigned, HSE06 gave a value for 7, and was 0.54 eV off on average (8% of the insulator's calculated gap), mostly too low. That missed our marks, but beat predicting no change between like cases. Against 36 measured valence offsets at insulators, HSE06 was 0.73 eV off on average (36% of their size), mostly too low. That missed our marks, but beat predicting no change between like cases. HSE06's isotropic hyperfine couplings were a median of 22% from 9 measured ones. That missed our marks, but beat predicting no change between like cases. For HfO₂/SiO₂ on Si(001), the HSE06 barrier for holes from Si into amorphous SiO₂, as a mean over its interfaces, is 0.61 eV (14%) under the median of 4 laboratories' measurements. For HfO₂/SiO₂ on Si(001), the HSE06 barrier for holes from amorphous HfO₂ into amorphous SiO₂, as a mean over its interfaces, is 0.54 eV (53%) under the median of 2 laboratories' measurements. For HfO₂/SiO₂ on Si(001), the HSE06 barrier for electrons from the valence edge of Si into amorphous SiO₂, as a mean over its interfaces, is 0.63 eV (15%) under the median of 2 laboratories' measurements. "], "members": [{"member": "a dangling bond on Si, backed by two Si and one O, at H102, 0.6 Å into the Si from interface 1, the upper (001) face of Si under SiO₂", "note": "The stack was built round an H atom at this site, so a larger passivant may have less room than one that was there as the insulator grew.", "HSE06": 4.82, "HISS": 4.93, "r²SCAN": 4.95}, {"member": "a dangling bond on Si, backed by two Si and one O, at H114, 0.5 Å into the Si from interface 4, the lower (001) face of Si under SiO₂", "note": "The stack was built round an H atom at this site, so a larger passivant may have less room than one that was there as the insulator grew.", "HSE06": 5.17, "HISS": 5.26, "r²SCAN": 5.26}], "agreement": {"margin": 0.05, "all methods": {"on_each_member's_sign": {"agree": 2, "disagree": 0}, "on_each_pair's_order": {"agree": 1, "disagree": 0}}, "HISS against HSE06": {"on_each_member's_sign": {"agree": 2, "disagree": 0}, "on_each_pair's_order": {"agree": 1, "disagree": 0}, "mean_difference": 0.1, "mean_absolute_difference_as_percent_of_the_mean_size": 2.0, "mean_absolute_difference_in_changes_between_members_as_percent_of_their_mean_size": 5.7}, "r²SCAN against HSE06": {"on_each_member's_sign": {"agree": 2, "disagree": 0}, "on_each_pair's_order": {"agree": 1, "disagree": 0}, "mean_difference": 0.11, "mean_absolute_difference_as_percent_of_the_mean_size": 2.2, "mean_absolute_difference_in_changes_between_members_as_percent_of_their_mean_size": 11.4}}}, {"quantity": "the energy that passivation takes up, in eV, with atoms exchanged with their elements and the Fermi level at mid-gap in Si", "methods_and_checks": ["Plane-wave PAW DFT, with waves that fade out about a cutoff of 510 eV and end at 561, the one k-point (¼, ¼, ¼) and 0.01 eV of Gaussian smearing. The meta-GGA r²SCAN and the screened hybrid HSE06 each relaxed all the atoms, at a fixed lattice. The learned potential PET-MAD proposed the forms. Each defect is in its lowest held charge, and a group such as OH is whole unless a note says otherwise. A layer's band edges are calculated apart, in the same functional on a k-mesh, and lined up by the potential at its inner atoms. They are the bulk material's, and lack a thin layer's confinement, though a monolayer's are those of the lone sheet. A crystal's have r²SCAN's shift from spin–orbit coupling, which nothing else has, and a glass's lie in the tails of its bands. Against 10 measured activation energies of H₂'s reaction with dangling bonds and of the H's loss, with zero-point terms, HSE06 was 0.35 eV off on average (16% of their size). That missed our marks, but beat predicting no change between like cases. The others' mean misses were: HISS 0.36 eV (17%), r²SCAN 0.39 eV (18%). At the Si and Ge of a channel, its barriers counted from H₂ in the gas were on average 0.33 eV too low (21%), and its energies to free an H atom 0.48 eV too high (18%). Some of the measured barriers count from H₂ dissolved in the oxide, which could move that first error by 0.1 eV (6%) either way. Those are all in Si, SiGe, SiC or SiO₂, and no other material's, passivant's or step's energy was checked. r²SCAN's anharmonic X–H stretches were on average 2.6% from 12 measured ones, some of them on free surfaces. That failed our check, as it did no better between like cases than predicting no change. Against 10 measured levels of dangling bonds at Si and SiC under SiO₂, HSE06 was 0.58 eV off on average (28% of the gap). That failed our check, as it did no better between like cases than predicting no change. On Si its +1/0 levels were on average 0.31 eV too low (28%), and its 0/−1 levels 0.13 eV too high (12%). On SiC those of a C adatom over a second-layer C, which may not be the measured centre, were 2.01 eV too high (62%). Against 46 measured levels of main-group defects in bulk crystals, placed in the middle of such stacks' channels, HSE06 gave a value for 43, and was 0.13 eV off on average (7% of the gap). That missed our marks, but beat predicting no change between like cases. Against 24 measured levels of transition metals placed likewise, HSE06 was 0.18 eV off on average (13% of the gap). That passed our check. Against 9 measured levels in insulators, which are less surely assigned, HSE06 gave a value for 7, and was 0.54 eV off on average (8% of the insulator's calculated gap), mostly too low. That missed our marks, but beat predicting no change between like cases. Against 36 measured valence offsets at insulators, HSE06 was 0.73 eV off on average (36% of their size), mostly too low. That missed our marks, but beat predicting no change between like cases. HSE06's isotropic hyperfine couplings were a median of 22% from 9 measured ones. That missed our marks, but beat predicting no change between like cases. For HfO₂/SiO₂ on Si(001), the HSE06 barrier for holes from Si into amorphous SiO₂, as a mean over its interfaces, is 0.61 eV (14%) under the median of 4 laboratories' measurements. For HfO₂/SiO₂ on Si(001), the HSE06 barrier for holes from amorphous HfO₂ into amorphous SiO₂, as a mean over its interfaces, is 0.54 eV (53%) under the median of 2 laboratories' measurements. For HfO₂/SiO₂ on Si(001), the HSE06 barrier for electrons from the valence edge of Si into amorphous SiO₂, as a mean over its interfaces, is 0.63 eV (15%) under the median of 2 laboratories' measurements. "], "members": [{"member": "a dangling bond on Si, backed by two Si and one O, at H102, 0.6 Å into the Si from interface 1, the upper (001) face of Si under SiO₂", "note": "The stack was built round an H atom at this site, so a larger passivant may have less room than one that was there as the insulator grew.", "HSE06": -4.43, "HISS": -4.7, "r²SCAN": -4.5}, {"member": "a dangling bond on Si, backed by two Si and one O, at H114, 0.5 Å into the Si from interface 4, the lower (001) face of Si under SiO₂", "note": "The stack was built round an H atom at this site, so a larger passivant may have less room than one that was there as the insulator grew.", "HSE06": -4.78, "HISS": -5.03, "r²SCAN": -4.81}], "agreement": {"margin": 0.05, "all methods": {"on_each_member's_sign": {"agree": 2, "disagree": 0}, "on_each_pair's_order": {"agree": 1, "disagree": 0}}, "HISS against HSE06": {"on_each_member's_sign": {"agree": 2, "disagree": 0}, "on_each_pair's_order": {"agree": 1, "disagree": 0}, "mean_difference": -0.26, "mean_absolute_difference_as_percent_of_the_mean_size": 5.6, "mean_absolute_difference_in_changes_between_members_as_percent_of_their_mean_size": 5.7}, "r²SCAN against HSE06": {"on_each_member's_sign": {"agree": 2, "disagree": 0}, "on_each_pair's_order": {"agree": 1, "disagree": 0}, "mean_difference": -0.05, "mean_absolute_difference_as_percent_of_the_mean_size": 1.1, "mean_absolute_difference_in_changes_between_members_as_percent_of_their_mean_size": 11.4}}}]}